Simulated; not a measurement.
{"formula": "C12H8Br2CoN4", "space_group": "Pnnm", "property": "electric field gradients and quadrupole couplings", "method": {"name": "r²SCAN+rVV10", "program": "dft", "known_error": "In our tests on 74 crystals, none a known magnet or with a U, 83 quadrupole couplings lay typically 10% from the measured ones, but small ones can be far off, and in four salts with nearly degenerate d orbitals Fe's Mössbauer splittings were mostly 1.6 to 3 times too large."}, "notes": ["The gradients are for atoms at rest. Vzz is the tensor's principal value of largest size. A coupling is the size of eQVzz/h, for the isotope's tabulated quadrupole moment Q (Stone, IAEA, INDC(NDS)-0833, 2021). A site's number counts its element's sites in the structure's order.", "The gradients are those of the magnetic state, whose order, uneven filling of the orbitals or slight distortion can give a site a gradient or an asymmetry that the structure's symmetry forbids. Where it makes a site's atoms differ, the largest is given. An NQR line leaves out the hyperfine field of that order, which would split it.", "Our tests had no ²H, and no ¹⁴N in a molecule. Where water or a CH₃, NH₃ or NH₄ group turns, a measured coupling is an average, and can be far smaller.", "The remaining notes are on the crystal's structure and ground state.", "Without a U, the gap in r²SCAN+rVV10 of a compound with moments on an open d shell can be several times too narrow.", "r²SCAN+rVV10 can choose the wrong magnetic order, or give one to a crystal that really has none."], "caution": "Some of these results are doubtful; see the notes after them.", "values": {"sites": {"Co": {"Vzz_1e21_V_per_m2": 10.9, "asymmetry": 0.87, "isotope": "59Co", "quadrupole_coupling_size_MHz": 111, "highest_NQR_line_MHz": 21.8}, "C1": {"Vzz_1e21_V_per_m2": 3.0, "asymmetry": 0.86}, "C2": {"Vzz_1e21_V_per_m2": 3.2, "asymmetry": 0.34}, "C3": {"Vzz_1e21_V_per_m2": 3.23, "asymmetry": 0.84}, "C4": {"Vzz_1e21_V_per_m2": -2.5, "asymmetry": 0.63}, "C5": {"Vzz_1e21_V_per_m2": 2.91, "asymmetry": 0.23}, "C6": {"Vzz_1e21_V_per_m2": -3.47, "asymmetry": 0.05}, "N1": {"Vzz_1e21_V_per_m2": -6.88, "asymmetry": 0.27, "isotope": "14N", "quadrupole_coupling_size_MHz": 3.4, "highest_NQR_line_MHz": 2.78}, "N2": {"Vzz_1e21_V_per_m2": -8.51, "asymmetry": 0.01, "isotope": "14N", "quadrupole_coupling_size_MHz": 4.2, "highest_NQR_line_MHz": 3.17}, "H1": {"Vzz_1e21_V_per_m2": 2.82, "asymmetry": 0.08, "isotope": "2H", "quadrupole_coupling_size_MHz": 0.195, "highest_NQR_line_MHz": 0.15}, "H2": {"Vzz_1e21_V_per_m2": 2.87, "asymmetry": 0.09, "isotope": "2H", "quadrupole_coupling_size_MHz": 0.198, "highest_NQR_line_MHz": 0.153}, "H3": {"Vzz_1e21_V_per_m2": 2.85, "asymmetry": 0.08, "isotope": "2H", "quadrupole_coupling_size_MHz": 0.197, "highest_NQR_line_MHz": 0.152}, "H4": {"Vzz_1e21_V_per_m2": 2.91, "asymmetry": 0.07, "isotope": "2H", "quadrupole_coupling_size_MHz": 0.201, "highest_NQR_line_MHz": 0.154}, "Br": {"Vzz_1e21_V_per_m2": -16.3, "asymmetry": 0.11, "Vzz_axis": "at 86° to its shortest bond (to Co)", "isotope": "79Br", "quadrupole_coupling_size_MHz": 122, "highest_NQR_line_MHz": 61.0}}}, "structure": {"cell": {"a": 7.183, "b": 26.596, "c": 3.701}, "sites": [["Co", "2a", 0, 0, 0], ["C", "4g", 0.0587, 0.1128, 0], ["C", "4g", 0.1478, 0.1589, 0], ["C", "4g", 0.3356, 0.0695, 0], ["C", "4g", 0.3421, 0.1592, 0], ["C", "4g", 0.4375, 0.1135, 0], ["C", "4g", 0.4445, 0.2051, 0], ["N", "4g", 0.1492, 0.0687, 0], ["N", "4g", 0.4663, 0.7587, 0], ["H", "4g", 0.0694, 0.1935, 0], ["H", "4g", 0.0916, 0.8894, 0], ["H", "4g", 0.4052, 0.0334, 0], ["H", "4g", 0.4122, 0.8882, 0], ["Br", "4g", 0.2784, 0.4665, 0]], "relaxed_in": "r²SCAN+rVV10", "starting_structure": "a measured one from the Crystallography Open Database"}, "ground_state": {"method": "r²SCAN+rVV10", "program": "dft", "energy_above_hull_meV_per_atom": 291, "magnetic_order": "ferromagnetic", "kind_of_order_is_decided_in_this_method": false}, "notes_on_the_results": {"notes": ["Among the atoms of Br, Vzz lies along 2 different directions.", "By Löwdin's projections, Br's p orbital along the axis of Vzz holds 1.94 electrons, and the two across it 1.83 each on average. These counts move charge from anions to cations, so they compare only between sites with like neighbours, and to about 0.03 electron. In our tests an imbalance of under 0.2 electron followed the gradient poorly.", "Where the asymmetry is near 1, Vzz's sign and axis say little.", "The remaining notes are on the crystal's structure and ground state.", "The magnetic order is undecided, since the lowest states are too close to rank with confidence."]}, "run_times": {"this_property": ["r²SCAN+rVV10 single point with electric field gradients (54 atoms, 100 k-points, spin-polarised): 59 s on 16 vCPUs (AMD EPYC).", "r²SCAN+rVV10 single point (54 atoms, 100 k-points, spin-polarised): 2.0 min on 16 vCPUs (Intel Xeon).", "Together these used 48 vCPU-minutes."]}}